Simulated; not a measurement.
{"formula": "MgRu2Ga2", "space_group": "P4/mbm", "property": "optical response and colour of a metal", "method": {"name": "r²SCAN", "program": "dft", "known_error": "In our tests on 21 metals, its reflectance near 633 nm missed the measured one by 4 percentage points in the median, but by 19 to 28 in copper, TiN and AuAl₂, and in an earlier test by 38 in VN."}, "notes": ["The spectrum is that of independent particles, without local fields or spin–orbit coupling. The free electrons' damping isn't calculated, but taken as 0.1 eV. The transitions between bands are smeared by 0.1 eV, and their lifetimes, which would smooth peaks and dips, are left out.", "A reflectance is a flat surface's at normal incidence, and the colour is that of its mirror reflection in daylight. They and ε are means over polarisations. The film is free-standing and has that mean ε, and the sunlight is AM1.5G. The sphere is far smaller than the wavelength, and a value for a range is a mean over photon energy.", "The lowest plasmon is taken as the first energy at which ε₁ rises through zero with an ε₂ under 2, or under 5 if that zero is sharp. The strongest peak of energy loss can lie far higher. Over 8 eV ε₁ often grazes zero, so the plasmon can be many eV wide, and another zero could have counted. Its energy hasn't been tested against measurement."], "values": {"unscreened_plasma_energy_of_free_electrons_eV": 2.47, "least_unscreened_plasma_energy_over_polarisations_eV": 2.41, "polarisation_of_plasmon_and_onset": "none, as they are those of the mean ε", "lowest_plasmon_eV": 19.07, "interband_onset_eV": null, "reflectance_percent": {"450 nm": 36, "550 nm": 47, "633 nm": 58, "650 nm": 59}, "permittivity_at_633_nm": {"ε1": -2.7, "ε2": 15}, "interband_ε2": {"0.5 eV": 26, "0.75 eV": 58, "1 eV": 38, "1.25 eV": 29, "1.5 eV": 24, "2 eV": 14, "3 eV": 7.4, "5 eV": 6.6}, "plasmonic_quality_−ε1/ε2_at_633_nm": 0.18, "colour_CIELAB": {"L*": 75, "a*": 3, "b*": 13, "C*": 14}, "sunlight_absorbed_by_an_opaque_piece_percent": 47, "daylight_through_a_10_nm_film_percent": 37, "width_of_hyperbolic_range_eV": 0.0, "absorption_of_a_small_sphere_in_water_um2_per_um3": {"400 to 700 nm": 21, "700 to 1350 nm": 4.4}, "mean_interband_ε2_from_800_to_2500_nm": 37}, "structure": {"cell": {"a": 6.911, "c": 3.076}, "sites": [["Mg", "2a", 0, 0, 0], ["Ru", "4h", 0.1606, 0.6606, 0.5], ["Ga", "4g", 0.3653, 0.8653, 0]], "relaxed_in": "r²SCAN", "starting_structure": "a calculated one from the Open Quantum Materials Database"}, "ground_state": {"method": "r²SCAN", "program": "dft", "energy_above_hull_meV_per_atom": 0, "magnetic_order": "none"}, "notes_on_the_results": {"notes": ["The free electrons' plasma energy is 2.47 eV (2.4 across c and 2.6 along c). The mean ε₁ first rises through zero at 0.35 eV, but with an ε₂ of 34 that is too damped to count as a plasmon. The lowest zero that is sharp, or has little loss, is the plasmon at 19.07 eV.", "Up to 8 eV, the mean ε₂ of the transitions between bands has local peaks of 58 at 0.8 eV, 9.9 at 3.9 eV and 12 at 6.7 eV. It is already over 1 at 0.3 eV, the lowest energy that is looked at, so no onset is given. A clear window, in which it stays under 1 just above the plasmon, is looked for only where the plasmon lies under 5 eV.", "At 633 nm, by axis, ε is −7.8 + 12i across c and 7.7 + 20i along c. Depending on the polarisation, it reflects 62% across c and 49% along c, a contrast of 13 points.", "Between 0.5 and 5 eV, a small sphere of it in water absorbs with its most prominent peak at 4.40 eV, where its cross-section for each volume is 33 μm² per μm³ and ε is 3.4 + 6.8i. The sphere's plasmon needs ε₁ near −3.5 and a small ε₂.", "From 0.87 eV to 2.60 eV, ε₁ is negative for one polarisation and positive for another, and that is the widest of several such stretches. But to count as hyperbolic it has to be larger in size than ε₂ in both, and no such range is 0.05 eV wide. Within that stretch it comes nearest at 1.85 eV, where ε is −10 + 16i across c and 13 + 19i along c."]}, "run_times": {"this_property": ["r²SCAN single point with independent-particle optics (10 atoms, 400 k-points, 200-point k-mesh for the optics, 136 bands, k·p interpolation between the k-points): 75 s on 4 vCPUs (AMD EPYC)."]}}